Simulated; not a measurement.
{"formula": "InSeS", "space_group": "P2_1/c", "property": "electronic permittivity and Born charges", "method": {"name": "HSE06 perturbation theory, with the ions held, on the structure from r²SCAN+rVV10", "program": "dft", "known_error": "In our tests of HSE06 on 19 crystals without moments, the electronic permittivity was typically 2% from the measured one, and at worst 35% too low."}, "notes": ["Those differ slightly, which adds to the error of any difference between the runs, and can by itself fail a check.", "The indices and the reflectance, at normal incidence, hold well below the gap and above the vibrations, and the polarisability is by Clausius and Mossotti's relation. A single permittivity is a mean over directions, and the single index and the reflectance follow from the mean electronic permittivity. The principal indices are listed lowest first, and the birefringence is their spread.", "Tensors have x along a and y in the plane of a and b, and a Born tensor is that of the atom at its site's listed position, with a row for each direction of the field.", "The structure's stability wasn't tested in HSE06.", "The remaining notes are on the crystal's structure and ground state.", "The gap in r²SCAN+rVV10 is typically 20 to 30% too narrow, by our tests."], "values": {"electronic_permittivity": 6.88, "refractive_index": 2.62, "principal_refractive_indices": [2.57, 2.603, 2.693], "birefringence": 0.123, "reflectance_below_the_gap": 0.201, "electronic_polarisability_Å3_per_formula_unit": 12.2, "electronic_permittivity_tensor": [[7.23, 0, 0.09], [0, 6.61, 0], [0.09, 0, 6.79]], "born_charges_e": [{"site": "In", "mean": 3.38, "tensor": [[2.64, -0.43, 0.03], [1.04, 3.67, -0.11], [-0.13, -0.35, 3.84]]}, {"site": "Se", "mean": -0.99, "tensor": [[-1.19, -0.55, -0.09], [0.03, -0.65, 0.09], [0.05, 0.08, -1.12]]}, {"site": "S", "mean": -2.39, "tensor": [[-1.44, 0.16, 0.06], [-0.13, -3.02, -0.22], [0.08, 0.1, -2.72]]}]}, "structure": {"cell": {"a": 5.402, "b": 8.576, "c": 6.69, "beta": 91.77}, "sites": [["In", "4e", 0.0271, 0.0781, 0.2452], ["Se", "4e", 0.3508, 0.5966, 0.5383], ["S", "4e", 0.1678, 0.1604, 0.5877]], "relaxed_in": "r²SCAN+rVV10", "starting_structure": "a calculated one from the Alexandria database"}, "ground_state": {"method": "r²SCAN+rVV10", "program": "dft", "energy_above_hull_meV_per_atom": 94, "magnetic_order": "none"}, "notes_on_the_results": {"notes": ["The field's first k-mesh was too coarse, so HSE06's response is from a finer one."]}, "run_times": {"this_property": ["HSE06 single point (12 atoms, 16 k-points): 12 s on 16 vCPUs (AMD EPYC).", "HSE06 DFPT permittivity and Born charges with their ground state (12 atoms, 16 k-points): 13 min on 16 vCPUs (Intel Xeon).", "r²SCAN DFPT permittivity and Born charges with their ground state (12 atoms, 16 k-points): 47 s on 16 vCPUs (AMD EPYC).", "r²SCAN DFPT permittivity and Born charges with their ground state (12 atoms, 48 k-points, further k-points of its own for the field's response): 29 s on 16 vCPUs (AMD EPYC).", "HSE06 DFPT permittivity and Born charges with their ground state (12 atoms, 72 k-points, further k-points of its own for the field's response): 2.1 min on 32 vCPUs (AMD EPYC).", "Together these used 5.0 vCPU-hours."]}}